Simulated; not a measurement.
{"formula": "Ca2Sb2O2Se3", "space_group": "C2/m", "property": "elastic stiffness", "method": {"name": "r²SCAN, from the stresses under strains of about 1% with the atoms relaxed, at 0 K", "program": "dft", "known_error": "In our tests of r²SCAN on semiconductors and insulators without moments, the bulk modulus was typically 6% from the measured one (167 crystals), and the shear modulus 4%, mostly too high (57)."}, "notes": ["The constants are the independent ones, in Voigt's notation, with x along a and y in the plane of a and b.", "The values leave out spin–orbit coupling."], "caution": "The crystal's structure or ground state is in some doubt; see the notes after the results.", "values": {"bulk_modulus_GPa": null, "shear_modulus_GPa": null, "young_modulus_GPa": null, "poisson_ratio": null, "elastically_stable": false, "elastic_constants_GPa": {"C11": 54.8, "C12": 24.3, "C13": 32.4, "C22": 105, "C23": 26.9, "C33": 88.0, "C44": 13.8, "C55": 38.7, "C66": -13.5, "C15": 4.7, "C25": 9.8, "C35": 9.5, "C46": -13.5}, "density_g_per_cm3": 4.96}, "structure": {"cell": {"a": 12.988, "b": 3.924, "c": 9.194, "beta": 122.1}, "sites": [["Ca", "4i", 0.1129, 0, 0.4014], ["Sb", "4i", 0.305, 0, 0.8567], ["O", "4i", 0.3133, 0, 0.648], ["Se", "2a", 0, 0, 0], ["Se", "4i", 0.3758, 0, 0.3034]], "relaxed_in": "r²SCAN", "starting_structure": "a calculated one, made by putting other elements into a structure from the Materials Project or the Crystallography Open Database and relaxing it with the learned potential PET-OMat"}, "ground_state": {"method": "r²SCAN", "program": "dft", "energy_above_hull_meV_per_atom": 4, "magnetic_order": "none"}, "notes_on_the_results": {"notes": ["The crystal is mechanically unstable, and has no moduli: a strain in the proportions ε₄ = 0.4, ε₆ = 1 lowers its energy.", "The remaining notes are on the crystal's structure and ground state.", "In r²SCAN, a gap as narrow as this crystal's is often half the real one, or less."]}, "run_times": {"this_property": ["r²SCAN relaxation in a fixed cell for the elastic constants, 9 runs (9 atoms, 15×15×15 k-mesh): from 3.2 min (3 steps) to 12 min (7 steps) on 16 vCPUs (AMD EPYC), summing to 72 min.", "r²SCAN single point for the elastic constants (9 atoms, 15×15×15 k-mesh): 66 s on 16 vCPUs (AMD EPYC).", "Together these used 20 vCPU-hours."]}}